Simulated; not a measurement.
{"formula": "BaSi2O5", "space_group": "Pnma", "property": "dielectric response", "method": {"name": "r²SCAN perturbation theory, at 0 K", "program": "dft", "known_error": "In our tests against measurements, in r²SCAN, electronic permittivities of main-group and closed-shell compounds were typically 4% too high (65 crystals), and static ones under 20 were 4% off (85, mostly measured at room temperature)."}, "notes": ["The indices and the reflectance, at normal incidence, hold well below the gap and above the vibrations, and the polarisability is by Clausius and Mossotti's relation. A single permittivity is a mean over directions, and the single index and the reflectance follow from the mean electronic permittivity. The principal indices are listed lowest first, and the birefringence is their spread.", "Tensors have x along a and y in the plane of a and b, and a Born tensor is that of the atom at its site's listed position, with a row for each direction of the field. An element's sites are numbered in the structure's order.", "The listed frequencies are harmonic, at Γ and transverse, with each degenerate set given once. Stability away from Γ wasn't calculated.", "The remaining notes are on the crystal's structure and ground state.", "The gap in r²SCAN is typically 20 to 30% too narrow, by our tests."], "values": {"static_permittivity": 7.69, "electronic_permittivity": 2.63, "ionic_permittivity": 5.06, "refractive_index": 1.62, "principal_refractive_indices": [1.605, 1.626, 1.633], "birefringence": 0.028, "reflectance_below_the_gap": 0.056, "electronic_polarisability_Å3_per_formula_unit": 10.2, "static_permittivity_tensor": [[6.44, 0, 0], [0, 8.21, 0], [0, 0, 8.42]], "electronic_permittivity_tensor": [[2.67, 0, 0], [0, 2.65, 0], [0, 0, 2.58]], "born_charges_e": [{"site": "Ba", "mean": 2.62, "tensor": [[2.63, 0, -0.16], [0, 2.74, 0], [-0.03, 0, 2.51]]}, {"site": "Si", "mean": 3.12, "tensor": [[3.18, 0.01, -0.13], [-0.08, 3.15, -0.05], [0.09, 0.27, 3.03]]}, {"site": "O1", "mean": -1.79, "tensor": [[-1.35, 0, -0.05], [0, -2.93, 0], [-0.04, 0, -1.09]]}, {"site": "O2", "mean": -1.75, "tensor": [[-1.87, 0.11, 0.27], [0.15, -1.75, -0.2], [0.17, -0.15, -1.63]]}, {"site": "O3", "mean": -1.78, "tensor": [[-1.94, 0.02, 0.61], [-0.07, -1.31, 0.44], [0.74, 0.38, -2.1]]}], "infrared_active_frequencies_cm-1": [59, 92, 110, 126, 129, 133, 140, 174, 195, 240, 251, 290, 309, 316, 356, 390, 430, 448, 460, 472, 488, 514, 534, 683, 758, 764, 797, 974, 991, 1001, 1035, 1083, 1089, 1089], "permittivity_that_each_adds": [0.0, 1.23, 1.17, 0.07, 0.1, 0.56, 0.02, 0.37, 0.07, 0.01, 0.03, 0.15, 0.0, 0.08, 0.01, 0.04, 0.0, 0.28, 0.03, 0.14, 0.0, 0.07, 0.07, 0.04, 0.03, 0.0, 0.02, 0.08, 0.14, 0.06, 0.04, 0.01, 0.11, 0.03], "other_optical_frequencies_cm-1": [53, 56, 70, 70, 70, 72, 90, 97, 101, 111, 119, 121, 129, 148, 171, 183, 187, 196, 198, 222, 243, 264, 288, 314, 330, 330, 332, 338, 374, 382, 384, 429, 450, 457, 459, 462, 473, 488, 528, 532, 595, 596, 691, 755, 759, 802, 978, 984, 985, 991, 1002, 1029, 1038, 1041, 1077, 1079, 1080, 1102, 1174], "highest_polar_longitudinal_frequency_cm-1": 1175}, "measured": ["Measured: refractive index 1.617 (sanbornite (β, orthorhombic), at 589 nm, single value for biaxial crystal).", "Measured: static permittivity 6.7 (polycrystal, 92% dense, Hakki-Coleman resonator)."], "structure": {"cell": {"a": 13.557, "b": 7.7, "c": 4.633}, "sites": [["Ba", "4c", 0.0437, 0.25, 0.2152], ["Si", "8d", 0.1834, 0.5481, 0.6378], ["O", "4c", 0.3384, 0.25, 0.0448], ["O", "8d", 0.0865, 0.0375, 0.7619], ["O", "8d", 0.219, 0.0541, 0.3459]], "relaxed_in": "r²SCAN", "starting_structure": "a measured one from the Crystallography Open Database"}, "ground_state": {"method": "r²SCAN", "program": "dft", "energy_above_hull_meV_per_atom": 0, "magnetic_order": "none"}, "notes_on_the_results": {"notes": ["Of the 5.06 that the ions add to the mean permittivity, 1.23 comes from the vibration at 92 cm⁻¹ (kinetic energy 51% Ba, 29% O and 20% Si), 1.17 from that at 110 cm⁻¹ (49% Ba, 31% O and 20% Si) and 0.56 from that at 133 cm⁻¹ (56% O, 33% Ba and 11% Si). The polar vibrations' mean frequency, weighted by what each adds and taken over inverse squares, is 129 cm⁻¹.", "The lowest optical vibration's kinetic energy is 70% O and 27% Si, and the highest one's 61% O and 39% Si.", "The structure's symmetry forbids piezoelectricity."]}, "run_times": {"this_property": ["r²SCAN DFPT Γ-point phonons, permittivity and Born charges with their ground state (32 atoms, 24 k-points): 10 min on 16 vCPUs (Intel Xeon)."]}}